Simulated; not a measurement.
{"formula": "SrIrSi", "space_group": "P2_13", "property": "relaxed structure and formation energy", "method": {"name": "r²SCAN", "program": "our DFT code", "known_error": "On alloys and other crystals with few anions or none in our tests, it missed measured formation enthalpies by 0.05 eV per atom and volumes by 1.5% on average. Its competing phases and elements may have used any of our builds. Put on one zero, their energies agreed within 0.13 meV per atom in nine of ten, but about one magnetic run in fifty ended in another state."}, "notes": ["A learned potential took the relaxation's first steps, and DFT finished it. No distortion of lower symmetry was looked for, except any that an order of spins or orbitals brings, so the crystal may be unstable against one.", "The values with spin–orbit coupling rest on a further run, with no atom moved. All the others leave it out. In our tests on six compounds, our DFT code and VASP differed by 0.01 eV per atom on average in the coupling's effect on the formation energy.", "The hull is built from a list of measured and predicted phases of these elements, in the same method. Most of those were relaxed by a learned potential and then loosely by DFT, which in a few left the potential's cell as it was.", "In our tests the cohesive energies of 22 transition metals missed by 0.4 eV per atom on average, and a compound carries its elements' errors in proportion.", "The states at the Fermi level are averaged over about 0.1 eV.", "The formation energy is relative to fcc Sr (ferromagnetic in r²SCAN, unlike the real metal; the moments lower that metal by about 8 meV per Sr atom), fcc Ir and diamond Si."], "values": {"formation_energy_eV_per_atom": -0.791, "energy_above_hull_meV_per_atom": 33, "cohesive_energy_eV_per_atom": 5.32, "band_gap_eV": 0.0, "states_at_fermi_level_per_eV_per_atom": 0.7, "unenhanced_sommerfeld_coefficient_mJ_per_K2_per_mol_of_atoms": 1.64, "density_g_per_cm3": 7.52, "volume_Å3_per_atom": 22.66, "magnetic_order": "none", "formation_energy_with_spin_orbit_eV_per_atom": -0.77, "band_gap_with_spin_orbit_eV": 0.0, "states_at_fermi_level_with_spin_orbit_per_eV_per_atom": 0.69, "dimensions_of_bonding": 3, "is_polar": false, "nearest_neighbours_Å": {"Ir–Si": 2.33, "Sr–Ir": 3.05}, "neighbours": {"Sr": "4 Ir (1 at 3.05 and 3 at 3.28 Å) and 4 Si (1 at 3.29 and 3 at 3.43 Å) [3 more Si at 3.58 Å]", "Ir": "3 Si at 2.33 Å and 4 Sr (1 at 3.05 and 3 at 3.28 Å)", "Si": "3 Ir at 2.33 Å and 4 Sr (1 at 3.29 and 3 at 3.43 Å) [3 more Sr at 3.58 Å]"}, "shortest_distances_of_other_pairs_Å": {"Sr–Sr": 3.98}, "lowest_mixture_of_other_formulas": [{"formula": "SrIr2Si2", "space_group": "I4/mmm", "share_of_atoms": 0.556, "formation_energy_eV_per_atom": -0.959, "structure_is_by_analogy": true}, {"formula": "Sr2IrSi", "space_group": "R3m", "share_of_atoms": 0.444, "formation_energy_eV_per_atom": -0.614, "structure_is_from": "Alexandria"}], "energy_above_that_mixture_meV_per_atom": 15}, "structure": {"cell": {"a": 6.479}, "sites": [["Sr", "4a", 0.1098, 0.1098, 0.1098], ["Ir", "4a", 0.8382, 0.8382, 0.8382], ["Si", "4a", 0.4028, 0.4028, 0.4028]], "relaxed_in": "r²SCAN", "before_relaxation": {"source": "a calculated one from the Alexandria database", "space_group": "P2_13", "cell": {"a": 6.516}, "sites": [["Sr", "4a", 0.111, 0.111, 0.111], ["Ir", "4a", 0.8377, 0.8377, 0.8377], ["Si", "4a", 0.4036, 0.4036, 0.4036]]}}, "notes_on_the_results": {"notes": ["The crystal lies 33 meV per atom above another structure of this formula, one from OQMD in space group P4/nmm. That structure has a formation energy of −0.824 eV per atom and 24.7 Å³ per atom, and is listed with 6 atoms in its primitive cell. On its own mesh of k-points, that structure's gap is zero in r²SCAN.", "The relaxed crystal is itself among the listed phases, one built by analogy with a form of SrPtSi.", "No lower state came from starting with parallel or opposed spins."]}, "run_times": {"relaxation_and_ground_state": ["The learned potential PET-MAD, first guess at the structure, which DFT may not use (12 atoms): 16 s on 4 vCPUs (AMD EPYC).", "Our DFT code, r²SCAN single point, 6 runs (12 atoms): from 9 s (128 k-points, light settings) to 20 s (128 k-points, spin-polarised, light settings) on 4 vCPUs (AMD EPYC), summing to 85 s.", "Our DFT code, r²SCAN single point, 5 runs (spin-polarised, light settings): from 16 s (12 atoms, 128 k-points) to 29 s (24 atoms, 64 k-points) on 16 vCPUs (AMD EPYC), summing to 1.9 min.", "Our DFT code, r²SCAN relaxation (12 atoms, 128 k-points, 4 steps): 20 s on 4 vCPUs (AMD EPYC).", "Our DFT code, r²SCAN single point with band energies (12 atoms, 250 k-points, bands at 58 k-points): 11 s on 16 vCPUs (AMD EPYC).", "Our DFT code, r²SCAN single point with density of states (12 atoms, 5×5×5 k-mesh, 10×10×10 k-mesh for the density of states): 13 s on 16 vCPUs (AMD EPYC).", "Our DFT code, r²SCAN+SOC single point with density of states (12 atoms, 5×5×5 k-mesh, 10×10×10 k-mesh for the density of states): 33 s on 16 vCPUs (AMD EPYC).", "Together these used 53 vCPU-minutes."]}}